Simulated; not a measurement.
{"formula": "CdC7H2O6·3H2O", "space_group": "P1", "property": "spin–orbit splittings at the band edges", "method": {"name": "r²SCAN with spin–orbit coupling", "program": "dft", "known_error": "In our tests on 11 semiconductors with no atom heavier than tellurium, r²SCAN's split-off energies were typically 5% under the measured ones (in Carrier and Wei, arXiv:cond-mat/0403409), while its gaps are usually too narrow, and its spin splittings have had only one test against measurement (Sakano et al., arXiv:1205.3005)."}, "notes": ["The bands, and so the gap, were made self-consistent with spin–orbit coupling, with no atom moved.", "Coordinates of k are in the reciprocal axes of the conventional cell.", "The remaining notes are on the crystal's structure and ground state.", "The gap in r²SCAN is typically 20 to 30% too narrow, by our tests."], "structure": {"cell": {"a": 5.35, "b": 6.273, "c": 8.14, "alpha": 97.94, "beta": 105.17, "gamma": 110.21}, "sites": [["Cd", "1a", -0.007, -0.0023, -0.0055], ["H", "1a", 0.0272, 0.4537, 0.5023], ["H", "1a", 0.0797, 0.4461, 0.9478], ["H", "1a", 0.3439, 0.1763, 0.7416], ["H", "1a", 0.3877, 0.1772, 0.559], ["H", "1a", 0.3712, 0.755, 0.8259], ["H", "1a", 0.4959, 0.5662, 0.7884], ["H", "1a", 0.6671, 0.9651, 0.5878], ["H", "1a", 0.7989, 0.292, 0.7973], ["C", "1a", 0.2953, 0.8219, 0.2544], ["C", "1a", 0.5007, 0.724, 0.3416], ["C", "1a", 0.6772, 0.8168, 0.5097], ["C", "1a", 0.6815, 0.2567, 0.1595], ["C", "1a", 0.6944, 0.4524, 0.2962], ["C", "1a", 0.8804, 0.5347, 0.4622], ["C", "1a", 0.8811, 0.7252, 0.5816], ["O", "1a", 0.0524, 0.8097, 0.7366], ["O", "1a", 0.1384, 0.7182, 0.097], ["O", "1a", 0.3001, 1.0039, 0.3409], ["O", "1a", 0.4566, 0.2694, 0.681], ["O", "1a", 0.4712, 0.1684, 0.0223], ["O", "1a", 0.504, 0.5416, 0.2355], ["O", "1a", 0.5422, 0.7238, 0.8559], ["O", "1a", 0.8911, 0.2033, 0.1984], ["O", "1a", 0.9878, 0.2983, 0.8562]], "relaxed_in": "r²SCAN", "starting_structure": "a measured one from the Crystallography Open Database"}, "values": {"r²SCAN_gap_without_the_coupling_eV": 3.22, "r²SCAN_gap_with_the_coupling_eV": 3.21, "valence_top_at": "Γ", "conduction_bottom_at": "zone-boundary point k = (0.5, 0, −0.5)", "valence_spin_splitting_meV": 0, "valence_spin_splitting_coefficient_α_eV_Å": "under 0.05", "conduction_spin_splitting_meV": 0, "conduction_spin_splitting_coefficient_α_eV_Å": "under 0.05"}, "ground_state": {"method": "r²SCAN", "program": "dft", "energy_above_hull_meV_per_atom": 148, "magnetic_order": "none"}, "notes_on_the_results": {"notes": ["Without the coupling, neither edge is a threefold level that lies clear of the other bands, so no split-off energy is given.", "Spins at the valence edge: the band's two branches lie within 1 meV of each other. Near Γ they have no splitting that is linear in k, or one with a coefficient under 0.05 eV Å. The fit gives about 0.015, which is too small to be resolved here.", "Spins at the conduction edge: the band's two branches lie within 1 meV of each other. Near the zone-boundary point k = (0.5, 0, −0.5) they have no splitting that is linear in k, or one with a coefficient under 0.05 eV Å."]}, "run_times": {"this_property": ["r²SCAN+SOC single point with band energies (25 atoms, 48 k-points, with a search for the band edges over many further k-points): 52 s on 16 vCPUs (AMD EPYC)."]}}